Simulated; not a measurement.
{"formula": "Ni2ZrSn", "space_group": "Fm-3m", "property": "sound speeds, the Debye temperature, and rough estimates of the thermal conductivity", "method": {"name": "Christoffel's equation for sound, starting from the crystal as relaxed in PBE", "program": "dft", "run_in": "PBE", "by_quantity": ["Debye temperature, longitudinal speed of sound, transverse speed of sound: PBE, from the elastic constants"], "in_general": "The elastic constants, from strained cells in the ground state's own method, give the speeds and the Debye temperature. Cahill's model gives the conductivity of a glass, and Slack's formula a rough one for the crystal, with no scattering calculated and the anharmonicity guessed from Poisson's ratio. In our test on 51 measured crystals, with r²SCAN's elastic constants, Slack's was typically off by a factor of 2.6, either way. The ground state's own program gives the stresses. Our own scripts fit the elastic constants to them, and apply the published formulas."}, "values": {"longitudinal_sound_speed_of_a_polycrystal_in_km/s": 4.93, "shear_sound_speed_of_a_polycrystal_in_km/s": 2.32, "Debye_mean_of_the_sound_speeds_in_km/s": 2.58, "highest_sound_speed_in_any_direction_in_km/s": 5.28, "lowest_sound_speed_in_any_direction_in_km/s": 1.72, "acoustic_impedance_of_a_polycrystal_in_MRayl": 42.6, "Debye_temperature_from_the_elastic_constants_in_K": 306, "least_lattice_thermal_conductivity_at_300_K_by_Cahill's_model_in_W/(m_K)": 0.77, "lattice_thermal_conductivity_at_300_K_by_Slack's_formula_in_W/(m_K)": null}, "structure": {"cell": {"a": 6.315}, "sites": [["Ni", "8c", 0.25, 0.25, 0.25], ["Zr", "4a", 0, 0, 0], ["Sn", "4b", 0.5, 0.5, 0.5]], "relaxed_in": "PBE", "starting_structure": "a measured one from the Crystallography Open Database"}, "notes_on_the_results": {"notes": ["Sound, from the elastic constants by the DFT code's PBE: in a polycrystal 4.93 km/s lengthwise and 2.32 in shear, from a bulk modulus of 148 GPa, a shear modulus of 46.5 GPa and a density of 8.63 g/cm³. Its acoustic impedance is 42.6 MRayl.", "The three waves' speeds in km/s are 4.59, 2.84 and 2.84 along a. Over all directions they range from 1.72 to 5.28.", "Debye temperature: 306 K, from a mean speed of 2.58 km/s, which is over the single crystal's directions and weights the slowest waves most.", "Cahill's model gives 0.77 W/(m K) at 300 K for the conductivity that its lattice would have as a glass, which is roughly the least that it could have.", "In PBE it is a metal, whose electrons carry and scatter heat, so Slack's estimate is left out."]}, "run_times": {"this_calculation": ["PBE relaxation in a fixed cell for the elastic constants, 2 runs (4 atoms, 17×17×17 k-mesh, 3 steps): 21 to 34 s each on 16 vCPUs."]}}